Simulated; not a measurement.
{"material": "amorphous Fe₉₀Ta₁₀", "nominal_atomic_percent": {"Fe": 90.0, "Ta": 10.0}, "how_its_cells_were_made": "The learned potential PET-OMat-S 1.0 cooled 4 melts of about 100 atoms (starting temperature 1800 to 2000 K) at 14 to 130 K/ps, with its pressure corrected to DFT's, to 45% of their starting temperature, and then to 300 K in a few ps. VASP, in r²SCAN at one k-point, with collinear spin from a ferromagnetic start, then relaxed each glass's atoms and volume at 0 K. So fast a quench leaves more disorder than a real glass has, and the composition may really crystallise or unmix.", "cell": "Number 2 of 3. One cell's values scatter about the glass's.", "atoms_in_the_cell": {"Fe": 90, "Ta": 10}, "structure": {"method": "A learned potential's quench, relaxed in r²SCAN by VASP.", "cubic_cell_side_angstrom": 10.821, "positions_angstrom": {"Fe": [[5.2, 7.6, 4.44], [9.02, 0.66, 5.71], [10.19, 2.21, 2.38], [8.28, 1.03, 8.0], [2.99, 0.35, 1.43], [6.56, 3.48, 10.57], [4.53, 4.15, 6.74], [8.44, 9.43, 7.06], [0.95, 6.35, 9.18], [4.68, 4.99, 4.24], [0.18, 8.75, 8.35], [7.65, 1.39, 10.23], [6.79, 3.77, 3.94], [6.18, 4.66, 8.28], [5.08, 10.52, 4.9], [9.98, 1.79, 9.54], [2.97, 3.17, 5.09], [8.15, 3.27, 8.75], [8.01, 5.39, 9.84], [8.48, 5.34, 7.39], [3.82, 10.09, 9.98], [8.67, 0.25, 3.01], [7.45, 5.15, 1.35], [7.38, 10.38, 0.85], [10.53, 0.35, 7.76], [1.16, 2.21, 8.59], [3.49, 5.35, 0.46], [1.71, 4.13, 10.14], [4.16, 8.47, 8.06], [7.36, 3.07, 6.4], [9.68, 9.14, 4.06], [9.17, 3.42, 0.36], [0.07, 0.8, 4.2], [1.11, 10.54, 10.25], [0.74, 7.45, 4.83], [6.01, 0.09, 2.65], [9.43, 7.1, 9.0], [2.8, 7.17, 3.29], [5.26, 4.12, 1.76], [1.08, 1.74, 6.21], [5.84, 2.01, 8.41], [0.19, 8.39, 0.02], [5.68, 5.67, 10.46], [5.92, 8.79, 6.48], [2.91, 0.62, 5.23], [4.28, 6.6, 6.52], [6.44, 5.6, 5.92], [10.3, 4.46, 9.03], [1.83, 9.74, 3.69], [6.94, 1.4, 4.39], [1.67, 6.55, 1.02], [9.04, 6.97, 3.03], [9.22, 4.42, 2.73], [5.2, 9.42, 1.01], [5.09, 2.05, 5.82], [3.29, 8.87, 5.65], [4.64, 7.76, 10.32], [8.88, 5.13, 5.04], [9.91, 3.02, 6.95], [0.78, 4.06, 1.6], [4.95, 6.89, 1.89], [6.84, 6.08, 3.43], [9.25, 8.98, 1.53], [9.8, 7.55, 6.56], [4.12, 9.3, 3.09], [3.32, 2.08, 7.44], [0.01, 5.55, 6.59], [8.96, 2.63, 4.4], [7.46, 2.28, 1.95], [1.84, 1.92, 2.99], [0.48, 8.07, 2.43], [1.93, 7.44, 7.18], [7.02, 8.58, 2.76], [0.48, 10.57, 1.93], [0.94, 1.9, 0.51], [4.56, 10.79, 7.38], [2.61, 8.8, 1.19], [4.22, 3.62, 9.52], [7.37, 9.81, 4.72], [2.39, 5.68, 5.21], [3.16, 2.9, 1.04], [2.99, 1.5, 9.86], [9.51, 0.68, 0.73], [0.49, 5.81, 3.19], [2.3, 8.22, 9.61], [3.68, 6.03, 8.83], [2.79, 4.52, 2.87], [6.3, 9.99, 9.18], [7.78, 7.47, 5.27], [6.68, 0.37, 6.6]], "Ta": [[0.51, 9.72, 5.9], [5.27, 1.28, 0.34], [9.99, 6.06, 0.62], [6.73, 7.28, 8.31], [1.96, 4.34, 7.39], [2.23, 10.43, 7.9], [9.02, 9.84, 9.64], [7.28, 7.72, 0.33], [4.53, 2.1, 3.27], [0.5, 3.74, 4.52]]}}, "density": {"method": "The volume that VASP's r²SCAN gave after the learned potential's quench.", "known_error": "Against 31 measured amorphous metals it was 3% high on average, and its root-mean-square error in a change was 9%.", "g_per_cm3": 8.96}}